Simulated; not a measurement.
{"formula": "Au(H5O2)(NO3)4·H2O", "space_group": "C2/c", "property": "Mössbauer parameters", "of": {"nucleus": "197Au"}, "method": {"name": "r²SCAN+rVV10", "program": "dft", "known_error": "Those of linear gold(I) were 11 to 38% too small, and those of square-planar gold(III) up to 1.9 mm/s off, most of all where the measured one is near zero."}, "notes": ["Spin–orbit coupling is left out, which can move the gradients at and beside Au. In our tests it moved some heavy elements' by next to nothing, and Bi's in Bi₂Se₃ by over half.", "Where the asymmetry is near 1, the signs and Vzz's axis say little.", "The remaining notes are on the crystal's structure and ground state.", "In a crystal of molecules, the gap in r²SCAN+rVV10 was typically 35 to 45% narrower than by G₀W₀ in our tests."], "structure": {"cell": {"a": 11.919, "b": 8.364, "c": 12.102, "beta": 117.28}, "sites": [["Au", "4c", 0.25, 0.25, 0], ["N", "8f", 0.0465, 0.4697, 0.8975], ["N", "8f", 0.2192, 0.1986, 0.7561], ["H", "4a", 0, 0, 0], ["H", "8f", 0.0468, 0.087, 0.3873], ["H", "8f", 0.071, 0.2436, 0.2639], ["H", "8f", 0.1395, 0.114, 0.5335], ["O", "4e", 0, 0.1746, 0.25], ["O", "8f", 0.0638, 0.4935, 0.1668], ["O", "8f", 0.0678, 0.3119, 0.9033], ["O", "8f", 0.0807, 0.0387, 0.4719], ["O", "8f", 0.1341, 0.4395, 0.4535], ["O", "8f", 0.1472, 0.0991, 0.7589], ["O", "8f", 0.2165, 0.2076, 0.1455], ["O", "8f", 0.2424, 0.2253, 0.6687]], "relaxed_in": "r²SCAN+rVV10", "starting_structure": "a calculated one from the Materials Project"}, "values": {"sites": {"Au": {"isomer_shift_mm_per_s": null, "quadrupole_splitting_mm_per_s": 0.25, "Vzz_1e21_V_per_m2": 2.11, "asymmetry": 0.89, "Vzz_axis": "at 31° to its shortest bond (to O)"}}}, "ground_state": {"method": "r²SCAN+rVV10", "program": "dft", "energy_above_hull_meV_per_atom": 0, "magnetic_order": "none"}, "notes_on_the_results": {"notes": ["The parameters are for atoms at rest. Velocities are for the γ ray of 77.3 keV. The splitting has the sign of eQVzz, for the ground level's tabulated quadrupole moment Q of +547 mb (Stone, IAEA, INDC(NDS)-0833, 2021).", "At Au the isomer shift comes out as −0.22 mm/s.", "By Löwdin's projections in the DFT code, Au's d orbitals hold 9.00 electrons, and dxy + dx²−y² − (dxz + dyz)/2 − dz² is +0.17, with z along the axis of Vzz. These counts move charge from anions to cations, so they compare only between sites with like neighbours, and to about 0.03 electron. A positive imbalance makes Vzz more positive, but uneven p orbitals, which aren't counted, often outweigh it.", "The isomer shift is against a source in Pt, from the density at the nucleus by a straight line that is fitted to the measured shifts of 12 sites. It misses those by nearly a fifth of their range, so the shift isn't given as a value."]}, "run_times": {"this_property": ["r²SCAN+rVV10 single point with electric field gradients (54 atoms, 75 k-points): 39 s on 4 vCPUs (Intel Xeon).", "r²SCAN+rVV10 single point (54 atoms, 75 k-points): 20 s on 16 vCPUs (AMD EPYC).", "Together these used 7.9 vCPU-minutes."]}}